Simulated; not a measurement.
{"formula": "LaAuO3", "space_group": "Pbcm", "property": "spin–orbit splittings at the band edges", "method": {"name": "r²SCAN with spin–orbit coupling", "program": "dft", "known_error": "In our tests on 11 semiconductors with no atom heavier than tellurium, r²SCAN's split-off energies were typically 5% under the measured ones (in Carrier and Wei, arXiv:cond-mat/0403409), while its gaps are usually too narrow, and its spin splittings have had only one test against measurement (Sakano et al., arXiv:1205.3005)."}, "notes": ["The bands, and so the gap, were made self-consistent with spin–orbit coupling, with no atom moved.", "The crystal has an inversion, which with time reversal keeps every level twofold, so no band's spins are split.", "Coordinates of k are in the reciprocal axes of the conventional cell.", "The remaining notes are on the crystal's structure and ground state.", "In our tests on compounds of Rh, Ir, Pd, Pt or Au with oxygen or a halogen, the gap in r²SCAN was typically 30 to 50% narrower than HSE06's, which may itself be too wide."], "structure": {"cell": {"a": 4.045, "b": 13.111, "c": 5.705}, "sites": [["La", "4d", 0.235, 0.0818, 0.25], ["Au", "4d", 0.428, 0.8295, 0.25], ["O", "4c", 0.3311, 0.25, 0], ["O", "8e", 0.2438, 0.5795, 0.5061]], "relaxed_in": "r²SCAN", "starting_structure": "a measured one from the Crystallography Open Database"}, "values": {"r²SCAN_gap_without_the_coupling_eV": 2.25, "r²SCAN_gap_with_the_coupling_eV": 2.19, "valence_top_at": "near k = (0, 0, 0.33)", "conduction_bottom_at": "near k = (0, 0.5, 0.33)", "valence_spin_splitting_meV": 0, "valence_spin_splitting_coefficient_α_eV_Å": 0, "conduction_spin_splitting_meV": 0, "conduction_spin_splitting_coefficient_α_eV_Å": 0}, "ground_state": {"method": "r²SCAN", "program": "dft", "energy_above_hull_meV_per_atom": 0, "magnetic_order": "none"}, "notes_on_the_results": {"notes": ["Without the coupling, neither edge is a threefold level that lies clear of the other bands, so no split-off energy is given."]}, "run_times": {"this_property": ["r²SCAN+SOC single point with band energies (20 atoms, 32 k-points, with a search for the band edges over many further k-points): 23 s on 16 vCPUs (AMD EPYC)."]}}